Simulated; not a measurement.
{"property": "cleavage", "host": "Pd2Si", "host_structure": "Fe2P-type", "plane": "(1 0 -1 0)", "series": ["The cleavage of Fe2P-type Pd2Si", "The cleavage of Fe2P-type crystals on (1 0 -1 0)"], "definition": "The work of separation is the energy to part the crystal at a cut, per unit area, and so is the sum of the two new faces' energies. The rigid one moves the two sides apart with no atom relaxed, and the traction is its slope with the opening. The cut is the one with the lowest relaxed work that was found in the plane's own cell, and the lowest work also counts any wider cell that was searched. Griffith's toughness is the stress intensity at which a sharp mode-I crack on this plane releases the lowest work, by anisotropic elasticity in plane strain. It is given as a range over the directions of the crack's front. It leaves out lattice trapping and plastic flow, so a ductile metal's real toughness is far higher. The z axis is the plane's normal, so a slab's upper face is (1 0 -1 0).", "method": "r²SCAN in VASP 6.6.1 (a patched build), on 27 atoms that are 16.8 Å thick, in a cell of 3.50 × 6.48 Å, with about 12.5 Å of vacuum once they're apart. The learned potential PET-MAD ranked 17 cuts of the plane's own cell, and searched the lowest for other forms, in 176 relaxations from shakes and bursts of heat. It searched 3 doubled cells likewise, for reconstructions and stepped cuts, in 465 more. r²SCAN then relaxed the starts that are listed, and every value and structure here is DFT's. No atom was added or removed, and a reconstruction of a longer period would be missed. Proposed forms in which a layer peels off were left out, since in a metastable crystal they begin another phase. So were clean faces on which the search's heat or hard shakes had put an atom on another element's site, or sunk one metal below another, which takes diffusion. The slab's middle, with 9 of its atoms, was held as in the crystal. The rest was relaxed on 24 k-points, and the energy is on 64 k-points, with Methfessel–Paxton smearing of 0.2 eV and, where its faces differ, a dipole correction. A relaxation had that only if the slab has a gap and its two vacuum levels differ by over 1 eV. The closed cell has the same points in the plane, and its cut was opened by lengthening its third vector, with fewer points along that as it opens, which can move the curve's tail by up to 3% of the work. All values are from plane waves to 600 eV and the PAW datasets Pd_sv_GW and Si. Stresses were corrected for the basis's Pulay stress. Moments, parallel on each face, were tried on any d elements among the atoms that lose bonds. A magnetic state is given if it's over 4 meV lower, so where moments are just setting in, a traction can be too high by a few per cent of the peak. PBEsol, RPBE and r²SCAN+rVV10 repeated the key energies, and the traction at r²SCAN's peak, as single points on its structures, strained to their own lattices, but for r²SCAN+rVV10, which is on r²SCAN's. The other functionals had the starting moments of r²SCAN's magnetic states, and tried no others. Bader's charges are from critic2. Neighbours are listed out to 2.94 Å, or to 1.22 times the nearest one's distance if that is more, and gaps are those on the k-mesh. There is no spin–orbit coupling, zero-point motion or temperature.", "known_errors": "The main method missed its check against published measurements, most of them taken from abstracts or at second hand: Griffith's toughness was off by 64% (1.3 MPa√m) at the median of 12 measured planes of metallic crystals, and too low in 9, as plastic flow adds to the real one, and the order was right in 60% of the pairs whose measurements differ by over 30%. The plane of lowest toughness was one that is seen to cleave most readily in 36 of 47 crystals. In a sample of planes, a finer k-mesh or a thicker slab moved the work by under 1%, but by 3% where a face reconstructs deeply. Single points in a second code, our DFT code, on the same structures gave most works within 2%, and all within about 4%. With dispersion a slab still attracts its images: twice the vacuum raised such functionals' works by up to 0.013 J/m², which is 3% of a layered crystal's. A harder search of the wider cells was then added wherever a wider form competes, except in metallic elements, but such a plane may have a still lower one. The traction is that of the cut of the lowest rigid work, and on the learned potential another cut's peak is over 10% lower in 4% of planes.", "doubts": ["Some of these results are doubtful; see the notes after them."], "rigid_work_of_separation_J_per_m2": {"r2SCAN": 3.75, "PBEsol": 4.07, "RPBE": 2.95, "r2SCAN+rVV10": 4.38}, "relaxed_work_of_separation_J_per_m2": {"r2SCAN": 3.09, "PBEsol": 3.5, "RPBE": 2.36, "r2SCAN+rVV10": 3.71}, "agreement_on_the_lowest_work": "The methods span 1.35 J/m², or 43% of their mean size.", "peak_traction_GPa": {"r2SCAN": 24.5, "PBEsol": 27.1, "RPBE": 21.1, "r2SCAN+rVV10": 26.2}, "agreement_on_the_traction": "The methods span 6 GPa, or 24% of their mean size.", "opening_at_the_peak_r2SCAN_ang": 0.6, "Griffith_toughness_r2SCAN_MPa_sqrt_m": [0.63, 0.74], "stiffness_along_the_normal_r2SCAN_GPa": 255, "cut": {"bonds_broken_in_the_cell": "1 Pd–Si of 2.41 Å, 2 Pd–Si of 2.45 Å, 1 Pd–Si of 2.55 Å, 2 Pd–Si of 2.65 Å, 4 Pd–Pd of 2.85 Å", "outermost_atoms": "2 Pd + 1 Si on the upper face and 1 Pd on the lower", "gap_between_its_atomic_planes_ang": 1.49, "bonds_broken_per_nm2": 44.1, "rigid_work_per_broken_bond_r2SCAN_eV": 0.53}, "perfect_crystal_r2SCAN": {"space_group": "P-62m (189)", "conventional_cell_to_which_the_indices_refer": {"a_ang": 6.476, "c_ang": 3.498, "gamma": 120.0}, "atoms": [{"element": "Pd", "neighbours_ang": "2 Si at 2.411, 2 Si at 2.450, 2 Pd at 2.821, 4 Pd at 2.850", "bader_charge_e": -0.56}, {"element": "Si", "neighbours_ang": "3 Pd at 2.411, 6 Pd at 2.651", "bader_charge_e": 0.79}, {"element": "Pd", "neighbours_ang": "1 Si at 2.548, 4 Si at 2.651, 2 Pd at 2.821, 4 Pd at 2.850", "bader_charge_e": -0.26}, {"element": "Si", "neighbours_ang": "6 Pd at 2.450, 3 Pd at 2.548", "bader_charge_e": 0.9}]}, "rigid_opening_r2SCAN": {"columns": ["opening_ang", "energy_J_per_m2", "traction_GPa"], "rows": ["0 | 0.0 | 0.14", "0.15 | 0.111 | 13.4", "0.3 | 0.373 | 20.7", "0.45 | 0.713 | 23.9", "0.6 | 1.079 | 24.5", "0.8 | 1.558 | 22.9", "1.05 | 2.091 | 19.4", "1.4 | 2.671 | 13.7", "1.9 | 3.194 | 7.5", "2.6 | 3.545 | 2.94", "3.6 | 3.705 | 0.64", "apart | 3.75 | –"]}, "starts_on_the_coarser_mesh_r2SCAN": [{"start": "the rigid cut", "cut": {"bonds_broken_in_the_cell": "2 Pd–Si of 2.41 Å, 4 Pd–Si of 2.65 Å, 4 Pd–Pd of 2.82 Å", "outermost_atoms": "1 Pd on both faces", "gap_between_its_atomic_planes_ang": 1.2}, "work_J_per_m2": 3.13}, {"start": "the rigid cut", "work_J_per_m2": 3.44}, {"start": "the rigid cut", "cut": {"bonds_broken_in_the_cell": "2 Pd–Si of 2.41 Å, 1 Pd–Si of 2.55 Å, 4 Pd–Si of 2.65 Å, 2 Pd–Pd of 2.82 Å, 4 Pd–Pd of 2.85 Å", "outermost_atoms": "1 Si on the upper face and 1 Pd on the lower", "gap_between_its_atomic_planes_ang": 0.34}, "work_J_per_m2": 3.65}, {"start": "the potential's lowest", "work_J_per_m2": 3.09, "ended": "as the one given"}, {"start": "a shake of the best", "work_J_per_m2": 3.09}, {"start": "the potential's lowest", "cells": 2, "work_J_per_m2": 3.09}], "relaxed_slab_r2SCAN": {"work_function_eV": {"upper_face": 4.58, "lower_face": 4.6}, "outermost_atoms_of_the_upper_face": [{"element": "Pd", "depth_ang": 0.0, "moved_outwards_ang": 0.04, "moved_sideways_ang": 0.21, "neighbours_ang": "2 Si at 2.404, 1 Si at 2.466, 1 Pd at 2.858, 2 Pd at 2.869, 2 Pd at 2.918", "bader_charge_e": -0.44}, {"element": "Si", "depth_ang": 0.12, "moved_outwards_ang": -0.08, "moved_sideways_ang": 0.14, "neighbours_ang": "2 Pd at 2.380, 2 Pd at 2.404, 2 Pd at 2.533", "bader_charge_e": 0.83}, {"element": "Pd", "depth_ang": 0.37, "moved_outwards_ang": -0.33, "moved_sideways_ang": 0.11, "neighbours_ang": "2 Si at 2.396, 1 Si at 2.538, 2 Pd at 2.749, 2 Pd at 2.918", "bader_charge_e": -0.47}, {"element": "Pd", "depth_ang": 1.55, "moved_outwards_ang": -0.02, "moved_sideways_ang": 0.04, "neighbours_ang": "2 Si at 2.380, 1 Si at 2.415, 1 Si at 2.474, 2 Pd at 2.749, 2 Pd at 2.806, 2 Pd at 2.833, 1 Pd at 2.858", "bader_charge_e": -0.62}, {"element": "Si", "depth_ang": 1.86, "moved_outwards_ang": 0.05, "moved_sideways_ang": 0.11, "neighbours_ang": "2 Pd at 2.396, 1 Pd at 2.407, 2 Pd at 2.470, 2 Pd at 2.620, 2 Pd at 2.754", "bader_charge_e": 0.92}], "outermost_atoms_of_the_lower_face": [{"element": "Pd", "depth_ang": 0.0, "moved_outwards_ang": 0.4, "moved_sideways_ang": 0.52, "neighbours_ang": "2 Si at 2.398, 1 Si at 2.434, 2 Pd at 2.871, 1 Pd at 2.888", "bader_charge_e": -0.47}, {"element": "Si", "depth_ang": 0.15, "moved_outwards_ang": -0.08, "moved_sideways_ang": 0.19, "neighbours_ang": "4 Pd at 2.400, 1 Pd at 2.497, 1 Pd at 2.542", "bader_charge_e": 0.82}, {"element": "Pd", "depth_ang": 0.33, "moved_outwards_ang": -0.64, "moved_sideways_ang": 0.3, "neighbours_ang": "2 Si at 2.380, 1 Si at 2.497, 2 Pd at 2.765", "bader_charge_e": -0.51}, {"element": "Pd", "depth_ang": 1.6, "moved_outwards_ang": 0.0, "moved_sideways_ang": 0.32, "neighbours_ang": "2 Si at 2.401, 2 Si at 2.428, 2 Pd at 2.765, 2 Pd at 2.851, 2 Pd at 2.869, 1 Pd at 2.888", "bader_charge_e": -0.6}, {"element": "Si", "depth_ang": 1.79, "moved_outwards_ang": 0.15, "moved_sideways_ang": 1.75, "neighbours_ang": "1 Pd at 2.348, 2 Pd at 2.380, 2 Pd at 2.430, 2 Pd at 2.614", "bader_charge_e": 1.02}], "structure": {"cell_ang": [[3.498, 0.0, 0.0], [0.0, 6.476, 0.0], [0.0, 0.0, 27.8]], "atoms_ang": ["Pd 0.000 -3.802 6.898", "Si 0.000 0.184 6.717", "Pd -1.748 -1.450 6.570", "Pd -1.748 -5.524 8.172", "Si -1.748 -3.104 8.355", "Pd 0.000 -1.222 8.835", "Pd 0.000 -4.778 10.296", "Pd -1.748 -2.591 10.646", "Si -1.748 -6.522 10.387", "Pd 0.000 -7.334 11.859", "Si 0.000 -3.238 12.243", "Pd -1.748 -5.202 12.579", "Pd -1.748 -8.441 13.775", "Si 0.000 -6.476 14.112", "Pd 0.000 -4.096 14.496", "Pd 0.000 -7.999 15.982", "Pd -1.748 -5.786 15.982", "Si -1.748 -9.714 15.982", "Pd 0.000 -10.573 17.484", "Si 0.000 -6.486 17.841", "Pd -1.748 -8.434 18.166", "Pd -1.748 -11.738 19.377", "Si 0.000 -9.828 19.773", "Pd 0.000 -7.374 20.087", "Pd 0.000 -11.447 21.633", "Pd -1.748 -9.141 21.260", "Si -1.748 -13.092 21.512"]}}, "notes_on_the_results": {"doubts": ["The clean slab's relaxation reaches its held middle, whose bonds changed by up to 7.4% and whose forces reach 0.6 eV/Å. So a thicker slab may give a lower work.", "Atoms over 2 Å below the clean slab's faces moved by up to 1.8 Å, which in a metastable crystal may begin another phase. Part of the gain would then be the crystal's, and grow with the slab's thickness."]}, "run_times": ["r²SCAN relaxation of the crystal, in VASP (9 atoms): 1,000 s on 32 vCPUs (Intel Xeon).", "a search of cuts and their faces on the learned potential PET-MAD (27 atoms): 508 s on 16 vCPUs (AMD EPYC).", "r²SCAN relaxation of a slab, in VASP, 7 runs (27 to 54 atoms): 900 to 6,742 s each on 32 vCPUs (AMD EPYC, Intel Xeon).", "r²SCAN trial of moments, in VASP, 2 runs (27 atoms): 1,049 to 1,256 s each on 32 vCPUs (AMD EPYC).", "r²SCAN relaxation of a slab, from a shake, in VASP (27 atoms): 2,837 s on 32 vCPUs (AMD EPYC).", "r²SCAN single point of a slab, in VASP, 5 runs (27 atoms): 363 to 3,131 s each on 32 vCPUs (AMD EPYC, Intel Xeon).", "r²SCAN single point of the closed cell, in VASP (27 atoms): 809 s on 32 vCPUs (AMD EPYC).", "r²SCAN single point of a partly opened cut, in VASP, 10 runs (27 atoms): 538 to 1,342 s each on 32 vCPUs (AMD EPYC, Intel Xeon).", "PBEsol relaxation of the crystal, in VASP (9 atoms): 228 s on 32 vCPUs (Intel Xeon).", "PBEsol single point of the closed cell, in VASP (27 atoms): 306 s on 32 vCPUs (Intel Xeon).", "PBEsol single point of a slab, in VASP, 2 runs (27 atoms): 476 to 647 s each on 32 vCPUs (AMD EPYC).", "PBEsol single point of a partly opened cut, in VASP (27 atoms): 500 s on 32 vCPUs (AMD EPYC).", "RPBE relaxation of the crystal, in VASP (9 atoms): 246 s on 32 vCPUs (Intel Xeon).", "RPBE single point of the closed cell, in VASP (27 atoms): 274 s on 32 vCPUs (Intel Xeon).", "RPBE single point of a slab, in VASP, 2 runs (27 atoms): 600 to 689 s each on 32 vCPUs (AMD EPYC, Intel Xeon).", "RPBE single point of a partly opened cut, in VASP (27 atoms): 414 s on 32 vCPUs (Intel Xeon).", "r²SCAN+rVV10 single point of the closed cell, in VASP (27 atoms): 766 s on 32 vCPUs (AMD EPYC).", "r²SCAN+rVV10 single point of a slab, in VASP, 2 runs (27 atoms): 827 to 875 s each on 32 vCPUs (AMD EPYC).", "r²SCAN+rVV10 single point of a partly opened cut, in VASP (27 atoms): 681 s on 32 vCPUs (AMD EPYC).", "a search of faces in a wider cell on the learned potential PET-MAD, 3 runs (54 atoms): 629 to 733 s each on 16 vCPUs (AMD EPYC, Intel Xeon).", "r²SCAN phonons and stiffness of the unstrained crystal, in VASP (18 atoms): 6,160 s on 32 vCPUs (Intel Xeon)."]}